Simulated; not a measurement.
{"formula": "SrGaTaO5", "space_group": "C2/c", "property": "band gap under pressure", "method": {"name": "r²SCAN, from cells of slightly less and more volume with the shape and atoms relaxed, at 0 K", "program": "dft", "known_error": "In our tests of r²SCAN on nine mostly stiff crystals without moments, the gap's dE/d ln V was on average 1.0 eV from the measured one and its dE/dP 7 meV per GPa, though a soft crystal's error per GPa can be many times that."}, "notes": ["The slopes leave out spin–orbit coupling, which can change them.", "The remaining notes are on the crystal's structure and ground state.", "In a wide-gap oxide of Ti, V, Nb, Ta, Mo or W, the gap in r²SCAN is typically 0 to 15% below the measured edge of absorption, by our tests."], "values": {"gap_slope_with_pressure_meV_per_GPa": 26.5, "gap_slope_with_log_volume_eV": -2.94, "least_direct_gap_slope_with_log_volume_eV": -2.65, "hydrostatic_bulk_modulus_GPa": 111}, "structure": {"cell": {"a": 6.912, "b": 9.239, "c": 7.482, "beta": 113.98}, "sites": [["Sr", "4e", 0, 0.3301, 0.25], ["Ga", "4e", 0, 0.6864, 0.25], ["Ta", "4a", 0, 0, 0], ["O", "4e", 0, 0.062, 0.25], ["O", "8f", 0.0961, 0.2008, 0.5999], ["O", "8f", 0.2003, 0.4402, 0.9129]], "relaxed_in": "r²SCAN", "starting_structure": "a calculated one from the Alexandria database"}, "ground_state": {"method": "r²SCAN", "program": "dft", "energy_above_hull_meV_per_atom": 0, "band_gap_eV": 4.17, "band_gap_with_spin_orbit_eV": 4.12, "magnetic_order": "none"}, "notes_on_the_results": {"notes": ["With 2% less and more volume (steps of 0.02 in ln V), and the shape and atoms relaxed, the pressure changes by +2.28 and −2.16 GPa, which is a bulk modulus of 111 GPa. Each 1% of volume changes a by 0.64%, b by 0.20% and c by 0.38%, and the angles too.", "The r²SCAN gap changes by +56 meV when squeezed and by −62 meV when stretched, so dE/d ln V is −2.94 eV and dE/dP is 26.5 meV per GPa.", "The least direct gap changes by +50 meV when squeezed and by −55 meV when stretched, so its dE/d ln V is −2.65 eV and its dE/dP is 23.9 meV per GPa."]}, "run_times": {"this_property": ["r²SCAN relaxation in a fixed cell, 7 runs (16 atoms, 175 k-points): from 14 s (2 steps) to 26 s (5 steps) on 16 vCPUs (AMD EPYC), summing to 2.4 min.", "r²SCAN single point with band energies, 3 runs (16 atoms, 45 k-points, bands at 60 k-points): 8 to 10 s each on 16 vCPUs (AMD EPYC), summing to 28 s.", "Together these used 46 vCPU-minutes."]}}